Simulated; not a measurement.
{"formula": "ZnIn2Te3Se", "space_group": "P1", "property": "Bader charges", "method": {"name": "r²SCAN+rVV10, with Bader's analysis of the density", "program": "our DFT code", "known_error": "In our tests on over 100 crystals, our DFT code's and VASP's mean charges of an element differed by 0.01 e in the median, and by about 0.3 e at most, in perchlorates, where our DFT code's match a calculation with all the electrons."}, "notes": ["A Bader charge is not an oxidation state: in a salt it's usually smaller, and in an alloy it also counts how the atoms share the space.", "Our own script averages the atoms' charges, and gives any maximum of the density on a bond between two like atoms of a non-metal or metalloid to those atoms.", "The values leave out spin–orbit coupling.", "The remaining notes are on the crystal's structure and ground state.", "The gap in r²SCAN+rVV10 is typically 20 to 30% too narrow, by our tests.", "With spin–orbit coupling a gap in r²SCAN+rVV10 is usually too narrow, so it needn't be nearer the real one than the gap without."], "structure": {"cell": {"a": 6.047, "b": 6.06, "c": 7.409, "alpha": 65.96, "beta": 65.98, "gamma": 89.43}, "sites": [["Zn", "1a", 0, 0, 0], ["In", "1a", 0.2355, 0.7572, 0.4841], ["In", "1a", 0.4818, 0.5195, 0.9975], ["Te", "1a", 0.393, 0.3567, 0.7263], ["Te", "1a", 0.6425, 0.1416, 0.2621], ["Te", "1a", 0.8585, 0.9348, 0.7283], ["Se", "1a", 0.0877, 0.6283, 0.247]], "relaxed_in": "r²SCAN+rVV10", "starting_structure": "a calculated one from the Open Quantum Materials Database"}, "values": {"mean_charges_e": {"Zn": 0.63, "In": 0.88, "Te": -0.54, "Se": -0.78}, "mean_basin_volumes_Å3": {"Zn": 16.6, "In": 23.5, "Te": 41.4, "Se": 34.8}}, "ground_state": {"method": "r²SCAN+rVV10", "program": "our DFT code", "energy_above_hull_meV_per_atom": 9, "magnetic_order": "none"}, "run_times": {"this_property": ["Our DFT code, r²SCAN+rVV10 single point with Bader charges (7 atoms, 180 k-points): 23 s on 16 vCPUs (AMD EPYC)."]}}